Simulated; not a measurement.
{"step": "TaCp(CO)4* → Ta(cyclo[CCHCHCHCH])(CO)4* + H*", "abbreviations": {"Cp": "cyclopentadienyl, C5H5"}, "face": "TaSi₂(10-12)", "about": "Part of a network of reactions for the thermal atomic layer deposition of TaSi2 on itself. The slab was cut from the crystal at rev-vdW-DF2's lattice (a = 4.800, c = 6.586 Å), and is 7.6 Å thick, with its lowest 52% of atoms held and Si outermost. In rev-vdW-DF2 it had the lowest surface energy of 24 endings of 6 low-index faces that aren't polar, each in its smallest cell, at chemical potentials midway between those of the film's equilibria with its two neighbouring solids. In rev-vdW-DF2's tests of this slab with Cl, CO and an adatom, a finer k-mesh than the energies' moved an energy of adsorption by up to 0.009 eV (0.6%), a wider cell (where the site was the same) by 0.01 eV (0.7%), and more held layers by 0.06 eV (3.8%), where the percentages are of those energies' mean size.", "method": "Plane-wave PAW DFT in our DFT code. rev-vdW-DF2 made the structures and vibrations, from starts that learned potentials proposed, and r²SCAN+rVV10, optB88-vdW and RPBE are single points on those structures. optB88-vdW is close kin to rev-vdW-DF2, so their agreement shows little, and RPBE has no dispersion, so it binds large fragments too weakly. A star marks what is adsorbed. Each fragment is alone in its cell on a clean face, where a film that grows is crowded and rough. Energies are electronic, with no zero-point energy unless they say so. The slab is Ta36Si80, with its lowest 60 atoms held, in a cell of 2.04 nm² by 25 Å, with a dipole correction. Its k-mesh is 2×2 shifted for structures and 2×2 shifted for energies, which are extrapolated from a Gaussian smearing of 0.2 eV. Each energy had a search for lower electronic states. rev-vdW-DF2's also tested for a magnet, and the other methods have spin only where it found one. Wavenumbers are with the slab held still, so by the reduced mass the stretch of a bond to one of its atoms is too low, by up to about half where that atom is much the lighter. Reactants and products are each at their lowest found, and apart, from runs that aren't among those timed here. For a metal complex that any cycle doses, a whole silane, H2, O2, O3 and N2O, that is only among the forms in which it lands from the gas. Free molecules and solids were relaxed in rev-vdW-DF2 too, in cells and meshes of their own, and each method has one cutoff for them and the slab. Atoms count as bonded within 1.22 times the sum of their covalent radii plus 0.1 Å, and hollows of different stacking aren't told apart.", "search": "The learned potential PET-MAD began 18 scans and 40 guesses with the bonds half made, and refined the lowest, which it also tried at 24 other places. Another learned potential climbed from 32 copies of the lowest tops. DFT tried 4 of the lowest paths, and a lower one may exist. Moves between sites and conformers are taken to be faster than the step. One calculator jumped between all these structures, which is the likely cause of any warning on its trajectory's energy.", "known_errors": ["Against 15 barriers of small molecules on Ru, Rh, Ir and NiAl, derived from measurements (three are those of functionals that match molecular beams, one of them RPBE), the mean absolute error was 0.41 eV (46% of the mean size) in rev-vdW-DF2, 0.50 (55%) in r²SCAN+rVV10, 0.35 (39%) in optB88-vdW and 0.16 (18%) in RPBE. On average rev-vdW-DF2 put the 7 from the gas 0.56 eV (77%) too low, the 5 splittings on the surface 0.29 eV (31%) too low and the 3 recombinations 0.28 eV (22%) too high. In rev-vdW-DF2, 29 differences between them of over 0.2 eV (0.87 on average) were 58% off, and 86% had the right sign. So rev-vdW-DF2 missed our pass mark (0.2 eV and 25%, with differences under 50% off and 85% right in sign). RPBE met it. Trends between faces are barely tested. No measured case had a halogen, a precursor or a large ligand, or was on Mo or a silicide.", "In all 26 whole reactions that were checked against tabulated enthalpies (of metal halides, carbonyls and RuO₄), all four methods put the way from the gaseous precursor to the film too far uphill, by a mean 1.6 to 1.9 eV a molecule (47% to 57% of the mean size). Their spread doesn't show this error, and how it's shared among the steps is unknown.", "A random 162 steps were searched again on PET-MAD alone, about three times as hard and from another seed. In rev-vdW-DF2 its top was over 0.1 eV lower (about 14% of a typical barrier) in 24, and that much higher in 11. Only 10 of the lower ones were converged saddles that lead to the products, and those were at most 0.5 eV lower.", "As a test of the program alone, VASP made r²SCAN+rVV10 single points on the same structures for 1099 steps of smaller fragments without spin. Its barriers differed from our DFT code's by a mean 0.004 eV (0.6% of their mean size), and by at most 0.03."], "outcome": "The top is a saddle that was converged on DFT's forces, with a negative curvature along its mode. DFT relaxations from its two sides gave the structures before and after it. Those could stop at 0.05 eV/Å, so either may be a shelf and no true minimum.", "top_above_the_reactants_eV": {"rev-vdW-DF2": 0.97, "r²SCAN+rVV10": 1.07, "optB88-vdW": 1.12, "RPBE": 1.11, "range": "0.15 eV, 14% of their mean size (0.15 eV without RPBE)"}, "top_above_the_free_molecule_eV": {"rev-vdW-DF2": -0.22, "r²SCAN+rVV10": -0.32, "optB88-vdW": -0.08, "RPBE": 2.25, "range": "2.57 eV, 358% of their mean size (0.24 eV without RPBE)", "signs": "differ, but only by RPBE's"}, "reaction_energy_eV": {"rev-vdW-DF2": -0.55, "r²SCAN+rVV10": -0.63, "optB88-vdW": -0.46, "RPBE": -0.23, "range": "0.40 eV, 86% of their mean size (0.17 eV without RPBE)", "signs": "agree"}, "rates": {"about": "By transition-state theory, at kT/h over the highest in free energy of the top and the two sides, with no tunnelling, diffusion or count of equivalent paths. Where two fragments meet, a constant is per site, and is to be multiplied by both coverages. The adsorbate's atoms vibrate harmonically on a rigid slab, with imaginary modes and those under 50 cm⁻¹ raised to that, which understates the entropy of what is loosely bound.", "°C": [200, 300, 400], "forward": {"rev-vdW-DF2_zero_point_change_to_the_top_eV": -0.2, "rev-vdW-DF2_prefactor_over_the_top_at_300_°C_per_s": "8.5e+12", "log10_rate_constant_per_s": {"rev-vdW-DF2": [4.6, 6.2, 7.2], "r²SCAN+rVV10": [3.6, 5.3, 6.5], "optB88-vdW": [3.1, 4.9, 6.1], "RPBE": [3.2, 4.9, 6.2], "range": [1.5, 1.3, 1.1], "range_without_RPBE": [1.5, 1.3, 1.1]}}, "backward": {"rev-vdW-DF2_zero_point_change_to_the_top_eV": -0.1, "rev-vdW-DF2_prefactor_over_the_top_at_300_°C_per_s": "1.7e+14", "log10_rate_constant_per_s": {"rev-vdW-DF2": [-1.0, 1.8, 3.7], "r²SCAN+rVV10": [-2.9, 0.2, 2.4], "optB88-vdW": [-1.7, 1.2, 3.3], "RPBE": [0.9, 3.3, 5.1], "range": [3.8, 3.1, 2.7], "range_without_RPBE": [1.9, 1.6, 1.3]}}, "from_the_gas": {"about": "Of an ideal gas that is trapped at every collision, and then either leaves or takes this step, on 15 sites a nm².", "collisions_per_site_and_s_at_10_Pa": [4300.0, 3900.0, 3600.0], "log10_chance_per_collision": {"rev-vdW-DF2": [-2.9, -3.5, -3.9], "r²SCAN+rVV10": [-1.8, -2.6, -3.1], "optB88-vdW": [-4.3, -4.6, -4.9], "RPBE": [-29.2, -25.2, -22.4], "range": [27.4, 22.6, 19.3], "range_without_RPBE": [2.5, 2.0, 1.8]}}}, "in_rev-vdW-DF2": {"apart": {"TaCp(CO)4*": "Ta to 2 Si and 1 Ta; C to 1 Si; C to 1 Si and 2 Ta; O to 1 Ta", "Ta(cyclo[CCHCHCHCH])(CO)4*": "Ta to 1 Si and 2 Ta; C to 1 Si; C to 2 Si and 1 Ta; O to 1 Si; C to 1 Si and 1 Ta; O to 2 Ta", "H*": "H to 1 Si and 1 Ta"}, "along_the_path": {"before": {"eV_against_the_top_on_the_structures_mesh": -0.06, "parting_C8–H9_Å": 1.23, "bonded": "Ta to 2 Si and 1 Ta; C to 1 Si and 1 Ta; H to 1 Ta; C to 1 Si; C to 1 Si and 2 Ta; O to 1 Ta"}, "top": {"eV_against_the_top_on_the_structures_mesh": 0.0, "parting_C8–H9_Å": 1.5, "bonded": "Ta to 2 Si and 1 Ta; C to 1 Si and 1 Ta; H to 1 Ta; C to 1 Si; C to 1 Si and 2 Ta; O to 1 Ta"}, "after": {"eV_against_the_top_on_the_structures_mesh": -0.82, "parting_C8–H9_Å": 2.72, "bonded": "Ta to 2 Si and 1 Ta; C to 1 Si and 1 Ta; H to 1 Si and 1 Ta; C to 1 Si; C to 1 Si and 2 Ta; O to 1 Ta"}}, "at_the_top": {"bonds_to_the_slab_Å": {"Ta1–Si(s)": [2.65, 2.8], "Ta1–Ta(s)": [3.18], "C8–Si(s)": [2.08], "C8–Ta(s)": [2.42], "H9–Ta(s)": [1.88], "C16–Si(s)": [2.04], "C18–Ta(s)": [2.13, 2.43], "C18–Si(s)": [2.23], "O19–Ta(s)": [2.06]}, "own_bonds_Å": {"Ta1–C2": 2.38, "Ta1–C4": 2.41, "C2–C4": 1.43, "Ta1–C6": 2.49, "C4–C6": 1.41, "Ta1–C8": 2.6, "C6–C8": 1.48, "Ta1–C10": 2.4, "C2–C10": 1.42, "C8–C10": 1.47, "Ta1–C12": 2.08, "C12–O13": 1.16, "Ta1–C14": 2.07, "C14–O15": 1.15, "Ta1–C16": 2.71, "C16–O17": 1.18, "Ta1–C18": 2.44, "C18–O19": 1.32}, "bader_charge_e": -2.06, "bader_charges_e": {"Ta1": 1.59, "C2": -0.13, "C4": -0.12, "C6": -0.16, "C8": -0.57, "C10": -0.16, "C12": 0.73, "O13": -1.11, "C14": 0.82, "O15": -1.09, "C16": 0.45, "O17": -1.1, "C18": -0.28, "O19": -1.1}, "work_function_eV": {"clean": 4.95, "with_it": 4.61}, "d_band_centre_of_the_bonded_atoms_when_clean_eV": 0.6, "largest_move_of_a_slab_atom_Å": 1.21, "wavenumbers_cm-1": "777i 48 65 70 77 91 101 116 119 135 139 178 186 206 245 300 304 320 327 348 366 377 401 412 418 430 451 469 493 498 529 588 600 797 807 815 819 865 895 965 1026 1049 1081 1132 1162 1254 1334 1382 1387 1571 1753 1903 1975 3107 3110 3137 3148", "structure_Å": "Ta1 0.00 0.00 1.53; C2 -0.72 1.59 3.15; H3 -0.03 2.03 3.85; C4 -1.51 0.41 3.36; H5 -1.48 -0.23 4.23; C6 -2.37 0.26 2.25; H7 -3.13 -0.52 2.16; C8 -2.20 1.37 1.29; H9 -3.49 2.12 1.17; C10 -1.07 2.12 1.87; H11 -0.67 3.04 1.46; C12 1.80 0.91 2.02; O13 2.68 1.50 2.49; C14 0.88 -1.33 2.86; O15 1.40 -2.04 3.60; C16 -1.14 -2.45 1.69; O17 -1.75 -2.85 2.62; C18 1.11 -1.75 0.23; O19 2.14 -2.43 0.67; Ta(s) 0.06 -1.04 -1.48; Si(s) 0.98 1.55 -0.58; Si(s) -1.96 0.01 -0.26; Ta(s) -3.37 2.09 -0.70; Si(s) -0.43 -3.34 0.01; Ta(s) 3.09 -2.11 -1.13"}}, "notes": ["Whatever has over nine atoms other than H is in a wider cell than the rest. Each energy is taken against its own cell's clean slab.", "In RPBE the reactant lies above the free molecule at this structure, so that method's rates here mean little."], "doubts": ["Some of these results are doubtful; see the notes after them."], "notes_on_the_results": {"doubts": ["TaCp(CO)4* moves an atom of the slab by 1.08 Å, so it doesn't simply lie on the face as that was cut.", "Ta(cyclo[CCHCHCHCH])(CO)4* moves an atom of the slab by 0.98 Å, so it doesn't simply lie on the face as that was cut.", "The top moves an atom of the slab by 1.21 Å, so it doesn't simply lie on the face as that was cut."]}, "run_times": ["a search for a fragment's poses with the learned potential PET-MAD (135 atoms): 3,006 s on 16 vCPUs (Intel Xeon).", "a search for a step's saddles with the learned potential PET-MAD (135 atoms): 2,553 s on 16 vCPUs (AMD EPYC).", "rev-vdW-DF2 search for a saddle and its ends in our DFT code, with the learned potential PET-MAD choosing the steps, 2 runs (135 atoms): 984 to 6,083 s each on 16 vCPUs (AMD EPYC, Intel Xeon).", "rev-vdW-DF2 relaxation of a slab in our DFT code (116 atoms): 125 s on 16 vCPUs (AMD EPYC).", "rev-vdW-DF2 single point on a slab in our DFT code, with a search for lower electronic states, 3 runs (116 to 135 atoms): 76 to 375 s each on 16 vCPUs (AMD EPYC).", "r²SCAN+rVV10 single point on a slab in our DFT code, with a search for lower electronic states, 2 runs (116 to 135 atoms): 245 to 307 s each on 16 vCPUs (AMD EPYC).", "optB88-vdW single point on a slab in our DFT code, with a search for lower electronic states, 2 runs (116 to 135 atoms): 67 to 75 s each on 16 vCPUs (AMD EPYC).", "RPBE single point on a slab in our DFT code, with a search for lower electronic states, 2 runs (116 to 135 atoms): 66 to 244 s each on 16 vCPUs (AMD EPYC, Intel Xeon).", "searches for saddles and their ends with a learned potential, and not DFT (135 atoms): 21 s on one shared H100.", "rev-vdW-DF2 force constants of an adsorbate by finite differences in our DFT code, 4 runs (135 atoms): 1,393 to 4,654 s each on 16 vCPUs (AMD EPYC, Intel Xeon)."]}